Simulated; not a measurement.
{"title": "On bare β-Ga₂O₃(010), COCl₂ hands one Cl to one Ga atom, while the rest of it bonds to an O atom", "sort": "barrier of a ligand's transfer to an oxide", "process": "A model of a step in thermal atomic layer etching. Materials and reagents are varied systematically, so this pair needn't be a known or workable etch.", "equation": "O* + COCl₂ → O–COCl* + Cl*", "notation": "A star marks what is bound to the surface. Each gas is the one written molecule, though some would condense or form dimers, as those of Al and Ga do strongly.", "surface": "bare β-Ga₂O₃(010). The reacting atom is one of the top Ga atoms, chosen for its low coordination. It starts with 3 O as neighbours. Only paths that hand the ligand to that atom were searched.", "series": [{"series": "On oxides, COCl₂ hands one Cl to a metal atom, while the rest of it bonds to an O atom", "what_changes": "the surface", "here": "bare β-Ga₂O₃(010)"}, {"series": "On bare β-Ga₂O₃(010), a reagent hands one Cl to one Ga atom, while the rest of it bonds to an O atom", "what_changes": "the reagent", "here": "COCl₂"}, {"series": "On bare β-Ga₂O₃(010), a compound of C hands one Cl to one Ga atom, while the rest of it bonds to an O atom", "what_changes": "the ligands that stay", "here": "COCl₂"}], "method": {"slab": "The slab was cut from the bulk crystal, with 6 planes, of which the lowest 2 are held. Its back is bare and relaxed. For this record DFT relaxed all but the 40 held atoms of the slab's 120 (Ga₄₈O₇₂), in a periodic cell of 11.59 by 12.21 Å at 104° (1.37 nm²) that is 25 Å high.", "dft": "Plane-wave PAW DFT, with a cutoff of 540 eV (around which the plane waves fade out), the Γ point alone, Gaussian smearing of 0.02 eV and a dipole correction. Each gas is one molecule in a box, at the same cutoff. Structures were converged on r²SCAN+rVV10's own forces, to 0.03 eV/Å unless a doubt says otherwise, by our optimiser, in which a learned potential only chooses the next point. Each energy is then a single point with a search for lower electronic states, magnetic ones included. The values in HSE06-D3(BJ), rev-vdW-DF2, RPBE and ωB97M-V are such single points on r²SCAN+rVV10's structures, and not those methods' own minima or saddles. RPBE has no dispersion term, so can put a state that dispersion binds, as it does a large adsorbed molecule, far too high.", "search": "Paths were searched with the potential PET-MAD (PET-MAD-S 1.6, learned from r²SCAN without spin), with D3(BJ) added. From 16 choices of reacting atoms it relaxed 199 poses with the bonds half made, tried to climb from 20 of them to saddles, and drove the bonds from 20 other starts, and found 13 paths, repeats included. The choices were of these sorts: C goes to a bridging O of the same Ga atom; C goes to a bridging O that isn't bonded to that Ga atom. 4 of the lowest paths were then tried in the DFT run that was kept. Each saddle has a negative curvature in DFT, and was followed down on both sides. A lower path, or another reaction altogether, may exist. Any barrier between the gas and the path's start wasn't searched for in DFT.", "zero_point_terms": "They are harmonic, from the vibrations of 10 atoms at and around the reacting bonds, with all the others held.", "warnings": "The optimiser's points go through the program's interface for dynamics, which can warn of a trajectory's energy whenever the search jumps to an unrelated structure. A real change of electronic state at a given structure shows against its single point, and is then listed as a doubt."}, "known_errors": ["This sort of step hasn't been checked against measurements on surfaces.", "A search with twice the effort and another seed led DFT to a highest saddle or a product over 0.1 eV lower in 8 of 28 repeated cases (by up to 1.19 eV), and to another sort of outcome in 3. On bare oxides alone, it found a lower one in 4 of 7. A finer k-mesh changed 14 cases' energies by 0.003 eV on average (0.4% of their mean size), and by at most 0.01.", "Molecules and crystals passed our check of the changes between like cases, against measured or tabulated enthalpies, which include the vibrations that these energies lack. r²SCAN+rVV10's mean errors, with their shares of the enthalpies' mean size, were 0.17 eV (5%) for 19 sublimations of halides, 0.10 eV (9%) for 13 gaseous dimers and adducts, 0.31 eV (33%) for 9 gas reactions that each exchange two to four F for Cl (half of it from InF₃ alone) and 0.33 eV (35%) for 4 reactions that form gaseous acetylacetonates. In the first two groups its values mostly lie above the enthalpies. On r²SCAN+rVV10's structures the four shares were 4, 8, 50 and 52% in HSE06-D3(BJ); 11, 10, 39 and 46% in rev-vdW-DF2; 43, 42, 41 and 53% in RPBE; 4, 5, 35 and 24% in ωB97M-V.", "Energies are electronic ones, extrapolated to no smearing, with no zero-point, thermal or entropy terms and no spin–orbit coupling. They hold for this slab and coverage, and the slab's size wasn't varied for this case.", "Products in which the halogen has also taken the site of one of the surface's O weren't sought, so the series leave out the few that turned up. "], "reacting_bonds": {"site_and_mechanism": "C goes to a bridging O of the same Ga atom", "bonds_to_form": ["Cl123–Ga104", "C121–O116"], "bonds_to_break": ["C121–Cl123"], "bonds_free_to_break_or_stay": ["O116–Ga104"]}, "outcome": "One saddle was found on the path.", "values": [{"quantity": "barrier", "definition": "The energy of the saddle less that of the path's start.", "eV": {"r²SCAN+rVV10": 0.26, "HSE06-D3(BJ)": 0.33, "rev-vdW-DF2": 0.23, "RPBE": 0.36, "ωB97M-V": 0.38}, "agreement": "The slab's 4 methods with dispersion span 0.15 eV, or 58% of r²SCAN+rVV10's value.", "zero_point_term_to_add_eV": {"r²SCAN+rVV10": -0.02}}, {"quantity": "saddle's energy from the gas", "definition": "The energy of the saddle less that of the reactants apart. It's negative where the saddle lies below the gas's level.", "eV": {"r²SCAN+rVV10": -0.76, "HSE06-D3(BJ)": -0.6, "rev-vdW-DF2": -0.52, "RPBE": 0.47, "ωB97M-V": -0.63}, "agreement": "The slab's 4 methods with dispersion agree on the sign, and span 0.24 eV, or 32% of r²SCAN+rVV10's value. RPBE, without dispersion, has the opposite sign to r²SCAN+rVV10.", "zero_point_term_to_add_eV": {"r²SCAN+rVV10": 0.01}}, {"quantity": "reverse barrier", "definition": "The energy of the saddle less that of the path's end.", "eV": {"r²SCAN+rVV10": 2.25, "HSE06-D3(BJ)": 2.45, "rev-vdW-DF2": 2.07, "RPBE": 2.23, "ωB97M-V": 2.46}, "agreement": "The slab's 4 methods with dispersion span 0.39 eV, or 17% of r²SCAN+rVV10's value.", "zero_point_term_to_add_eV": {"r²SCAN+rVV10": -0.06}}, {"quantity": "largest rise", "definition": "Each method's own largest rise from one state to a later one, between the reactants and the products, among the states that it calculated. In r²SCAN+rVV10 it's from the path's start to the saddle.", "eV": {"r²SCAN+rVV10": 0.26, "HSE06-D3(BJ)": 0.33, "rev-vdW-DF2": 0.23, "RPBE": 0.47, "ωB97M-V": 0.38}, "agreement": "The slab's 4 methods with dispersion span 0.15 eV, or 58% of r²SCAN+rVV10's value.", "zero_point_term_to_add_eV": {"r²SCAN+rVV10": -0.02}}, {"quantity": "adsorption energy", "definition": "The energy of the path's start less that of the reactants apart. It's negative where the gas binds, before it reacts. Only places near the reacting sites were searched.", "eV": {"r²SCAN+rVV10": -1.02, "HSE06-D3(BJ)": -0.92, "rev-vdW-DF2": -0.75, "RPBE": 0.11, "ωB97M-V": -1.01}, "agreement": "The slab's 4 methods with dispersion agree on the sign, and span 0.27 eV, or 26% of r²SCAN+rVV10's value. RPBE, without dispersion, has the opposite sign to r²SCAN+rVV10.", "zero_point_term_to_add_eV": {"r²SCAN+rVV10": 0.04}}, {"quantity": "reaction energy", "definition": "The energy of the path's end less that of the reactants apart. It's negative where the step releases energy. The product is the minimum in which this path ends, and may not be the lowest.", "eV": {"r²SCAN+rVV10": -3.01, "HSE06-D3(BJ)": -3.04, "rev-vdW-DF2": -2.58, "RPBE": -1.76, "ωB97M-V": -3.09}, "agreement": "The slab's 4 methods with dispersion agree on the sign, and span 0.51 eV, or 17% of r²SCAN+rVV10's value. RPBE, without dispersion, has the same sign as r²SCAN+rVV10.", "zero_point_term_to_add_eV": {"r²SCAN+rVV10": 0.07}}, {"quantity": "reaction energy to the lowest product found", "definition": "The same equation's energy, to the lowest product of a separate search over sites and conformers, which a learned potential proposed and DFT relaxed. No path to that product was calculated. This case's series take this value. Its route or site: C goes to a bridging O of the same Ga atom. In it Ga104 is bonded to O116, O98, O111 and Cl123; O111 is bonded to C121 and Ga104; C121 is bonded to O122, O111 and Cl124; Cl123 is bonded to Ga104 and Ga102.", "eV": {"r²SCAN+rVV10": -3.81, "HSE06-D3(BJ)": -3.9, "rev-vdW-DF2": -3.29, "RPBE": -2.49, "ωB97M-V": -3.89}, "agreement": "The slab's 4 methods with dispersion agree on the sign, and span 0.61 eV, or 16% of r²SCAN+rVV10's value. RPBE, without dispersion, has the same sign as r²SCAN+rVV10."}], "rate_constants": {"about": "log₁₀ of rates in s⁻¹ over one saddle at one site, by harmonic transition-state theory. Each takes its method's energies, and r²SCAN+rVV10's quantum vibrations of the atoms that the zero-point terms cover, with those under 50 cm⁻¹ raised to that. The spread is that of the methods with dispersion. It isn't the whole error, since tunnelling, other paths, anharmonic motion and the other atoms' entropy are left out. None is given where a barrier is too low for the theory, or from a molecule that the method binds by under 3kT. They haven't been checked against measurements, and aren't rates of growth or etching.", "tables": [{"of": "From the gas over the saddle. It's for a free site and an ideal gas at 1 Torr, and holds while adsorbed molecules mostly desorb again. None is given where they would mostly fill the site.", "rates": [{"celsius": 350, "log10_per_second": {"r²SCAN+rVV10": null, "HSE06-D3(BJ)": null, "rev-vdW-DF2": 4.1, "RPBE": -3.9, "ωB97M-V": null}}]}, {"of": "From the path's start over the saddle. The molecule can desorb instead, so this doesn't rank gases by how readily they react.", "rates": [{"celsius": 150, "log10_per_second": {"r²SCAN+rVV10": 9.2, "HSE06-D3(BJ)": 8.4, "rev-vdW-DF2": 9.5, "RPBE": null, "ωB97M-V": 7.7}, "spread_in_decades": 1.8}, {"celsius": 250, "log10_per_second": {"r²SCAN+rVV10": 9.7, "HSE06-D3(BJ)": 9.1, "rev-vdW-DF2": 10.0, "RPBE": null, "ωB97M-V": 8.5}, "spread_in_decades": 1.5}, {"celsius": 350, "log10_per_second": {"r²SCAN+rVV10": 10.1, "HSE06-D3(BJ)": 9.6, "rev-vdW-DF2": 10.3, "RPBE": null, "ωB97M-V": 9.1}, "spread_in_decades": 1.2}]}, {"of": "Backwards from the path's end over the saddle.", "rates": [{"celsius": 150, "log10_per_second": {"r²SCAN+rVV10": -13.5, "HSE06-D3(BJ)": -15.8, "rev-vdW-DF2": -11.2, "RPBE": -13.2, "ωB97M-V": -15.9}, "spread_in_decades": 4.7}, {"celsius": 250, "log10_per_second": {"r²SCAN+rVV10": -8.4, "HSE06-D3(BJ)": -10.3, "rev-vdW-DF2": -6.6, "RPBE": -8.2, "ωB97M-V": -10.4}, "spread_in_decades": 3.8}, {"celsius": 350, "log10_per_second": {"r²SCAN+rVV10": -5.0, "HSE06-D3(BJ)": -6.5, "rev-vdW-DF2": -3.5, "RPBE": -4.8, "ωB97M-V": -6.7}, "spread_in_decades": 3.2}]}]}, "notes": ["In the potential, 4 of the 13 paths that were found reached the product with no saddle.", "DFT's first path began at -0.75 eV from the reactants apart in r²SCAN+rVV10, had no saddle, and left the barrier unknown. It then tried the proposed paths that have saddles. This record gives the second path. The first's reaction energy is -3.25 eV."], "states": {"about": "All of these are r²SCAN+rVV10's, unless a key names another method. An atom's number is its place in the cell, and a bonded neighbour is any atom within about 1.3 times the sum of the covalent radii, which at a saddle can be a mere contact. Energies count from the surface before the step, with any arriving gas far away. An imaginary wavenumber is from DFT's curvature along a direction that the optimiser's model gave, so its size is a lower limit. Stiff vibrations are the harmonic ones above 1300 cm⁻¹, of the atoms around the reacting bonds alone. A slab's gap and edges are those of the whole thin slab at its k-points, surface states and underside included, so they aren't the material's own. Where a molecule has no bound empty level, its LUMO is a state of its box. The dipole is the whole cell's, and is positive where its positive end is on top.", "in_order": [{"state": "the surface before the step", "is": "a minimum", "lengths_Å": {"O116–Ga104": 1.79}, "bonded_neighbours_Å": {"Ga104": "O111 1.73, O116 1.79, O98 1.83", "O116": "Ga104 1.79, Ga108 1.88, Ga86 2.13"}, "bader_charges_e": {"Ga104": 1.85, "O116": -1.25}, "gap_eV": {"r²SCAN+rVV10": 1.92, "HSE06-D3(BJ)": 3.11}, "band_edges_from_the_vacuum_eV": {"r²SCAN+rVV10": {"highest_filled": -6.41, "lowest_empty": -4.48}, "HSE06-D3(BJ)": {"highest_filled": -7.19, "lowest_empty": -4.08}}, "dipole_e_Å": 0.0}, {"state": "the arriving gas", "is": "a molecule of COCl₂", "lengths_Å": {"C121–Cl123": 1.74}, "stiff_vibrations_per_cm": [1856], "bonded_neighbours_Å": {"C121": "O122 1.18, Cl123 1.74, Cl124 1.74", "Cl123": "C121 1.74"}, "bader_charges_e": {"C121": 1.42, "Cl123": -0.14}, "homo_lumo_gap_eV": {"r²SCAN+rVV10": 5.43, "HSE06-D3(BJ)": 6.68}}, {"state": "the path's start", "is": "a minimum", "energy_eV": -1.02, "lengths_Å": {"Cl123–Ga104": 2.76, "C121–O116": 2.89, "C121–Cl123": 1.74, "O116–Ga104": 1.8}, "stiff_vibrations_per_cm": [1725], "bonded_neighbours_Å": {"Ga104": "O111 1.73, O116 1.80, O98 1.83, Cl123 2.76", "O116": "Ga104 1.80, Ga108 1.88, Ga86 2.18", "C121": "O122 1.20, Cl124 1.69, Cl123 1.74", "Cl123": "C121 1.74, Ga104 2.76"}, "bader_charges_e": {"Ga104": 1.85, "O116": -1.27, "C121": 1.37, "Cl123": -0.09, "sum over the atoms from the gas": 0.06}, "gap_eV": {"r²SCAN+rVV10": 1.74, "HSE06-D3(BJ)": 2.97}, "dipole_e_Å": 0.62, "other_bonds_since_the_reactants": "Ga102–O122 formed"}, {"state": "the saddle", "is": "a saddle", "energy_eV": -0.76, "lengths_Å": {"Cl123–Ga104": 2.47, "C121–O116": 2.02, "C121–Cl123": 1.85, "O116–Ga104": 1.86}, "angles_deg": {"C121–Cl123–Ga104": 83, "O116–Ga104–Cl123": 80, "Cl123–C121–O116": 93, "Ga104–O116–C121": 97}, "imaginary_wavenumber_per_cm": 196, "stiff_vibrations_per_cm": [1655], "bonded_neighbours_Å": {"Ga104": "O111 1.73, O98 1.83, O116 1.86, Cl123 2.47", "O116": "Ga104 1.86, Ga108 1.92", "C121": "O122 1.21, Cl124 1.71, Cl123 1.85", "Cl123": "C121 1.85, Ga104 2.47"}, "bader_charges_e": {"Ga104": 1.86, "O116": -1.18, "C121": 1.41, "Cl123": -0.2, "sum over the atoms from the gas": -0.1}, "gap_eV": {"r²SCAN+rVV10": 1.96, "HSE06-D3(BJ)": 3.15}, "dipole_e_Å": 0.37, "other_bonds_since_the_reactants": "Ga102–O122 formed"}, {"state": "the path's end", "is": "a minimum", "energy_eV": -3.01, "lengths_Å": {"Cl123–Ga104": 2.16, "C121–O116": 1.28, "C121–Cl123": 3.11, "O116–Ga104": 3.15}, "stiff_vibrations_per_cm": [1607], "bonded_neighbours_Å": {"Ga104": "O111 1.77, O98 1.93, O110 1.96, Cl123 2.16", "O116": "C121 1.28, Ga108 1.95", "C121": "O122 1.24, O116 1.28, Cl124 1.73", "Cl123": "Ga104 2.16"}, "bader_charges_e": {"Ga104": 1.84, "O116": -1.26, "C121": 1.94, "Cl123": -0.6, "sum over the atoms from the gas": -0.05}, "gap_eV": {"r²SCAN+rVV10": 2.0, "HSE06-D3(BJ)": 3.19}, "dipole_e_Å": -0.3, "other_bonds_since_the_reactants": "O91–Ga101, Ga102–O122 and Ga104–O110 formed"}]}, "structures": {"about": "Positions in Å of the reacting groups and the atoms that hold them, with the vacuum along +z. The minima and saddles are r²SCAN+rVV10's. The slab is periodic in its plane, so two bonded atoms may be printed a cell apart.", "the path's start": "Ga86 7.35 9.97 12.30; O98 4.44 11.77 12.22; Ga102 7.25 13.16 13.59; Ga104 4.28 10.40 13.43; Ga108 5.75 7.71 13.39; O110 3.07 13.76 13.81; O111 2.66 9.90 13.79; O116 5.82 9.54 13.80; C121 6.29 11.44 15.93; O122 7.16 11.96 15.31; Cl123 4.62 11.88 15.73; Cl124 6.58 10.27 17.12", "the saddle": "Ga86 7.39 9.97 12.19; O98 4.43 11.77 12.26; Ga102 7.18 13.05 13.62; Ga104 4.17 10.50 13.54; Ga108 5.72 7.75 13.43; O110 3.03 13.74 13.82; O111 2.60 9.81 13.74; O116 5.75 9.59 13.93; C121 6.31 10.76 15.49; O122 7.04 11.63 15.06; Cl123 4.58 11.29 15.85; Cl124 6.86 9.54 16.56", "the path's end": "Ga86 7.44 9.95 12.09; O98 4.44 11.87 12.33; Ga102 7.01 12.83 13.70; Ga104 3.45 11.63 13.97; Ga108 5.70 7.70 13.44; O110 2.95 13.50 13.70; O111 2.65 10.08 13.67; O116 5.82 9.56 14.03; C121 6.42 10.18 14.98; O122 6.71 11.38 14.99; Cl123 3.97 11.76 16.06; Cl124 6.76 9.25 16.40"}, "run_times": ["search for a molecule's low forms with the learned potential OrbMol-v2 (4 atoms): 11 s on 8 vCPUs (AMD EPYC).", "search for the step's paths with the learned potential PET-MAD and D3(BJ) (124 atoms): 2,142 s on 16 vCPUs (AMD EPYC).", "r²SCAN+rVV10 relaxation, with the learned potential PET-MAD choosing the steps, 7 runs (120 to 124 atoms): 49 to 199 s each on 16 vCPUs (AMD EPYC, Intel Xeon).", "r²SCAN+rVV10 single point, with a search for lower electronic states, 12 runs (120 to 124 atoms): 62 to 411 s each on 16 vCPUs (AMD EPYC, Intel Xeon, Intel Xeon Platinum 8488C).", "r²SCAN+rVV10 relaxation of a molecule in the DFT code, with the learned potential PET-MAD choosing the steps (4 atoms): 28 s on 8 vCPUs (Intel Xeon).", "r²SCAN+rVV10 single point of a molecule in the DFT code, with a search for lower electronic states (4 atoms): 31 s on 8 vCPUs (Intel Xeon).", "r²SCAN+rVV10 search for saddles and their ends in the DFT code, with the learned potential PET-MAD choosing the steps, 2 runs (124 atoms): 795 to 1,186 s each on 16 vCPUs (Intel Xeon).", "search for the lowest product with the learned potential PET-MAD and D3(BJ) (124 atoms): 647 s on 16 vCPUs (AMD EPYC).", "rev-vdW-DF2 single point, with a search for lower electronic states, 2 runs (120 to 124 atoms): 48 to 56 s each on 16 vCPUs (AMD EPYC).", "RPBE single point, with a search for lower electronic states, 2 runs (120 to 124 atoms): 36 to 41 s each on 16 vCPUs (AMD EPYC 9R45, Intel Xeon).", "HSE06-D3(BJ) single point, with a search for lower electronic states (124 atoms): 367 s on 16 vCPUs (Intel Xeon).", "ωB97M-V single point, with a search for lower electronic states, 2 runs (120 to 124 atoms): 949 to 1,279 s each on 16 vCPUs (Intel Xeon).", "rev-vdW-DF2 single point of a molecule in the DFT code, with a search for lower electronic states (4 atoms): 19 s on 8 vCPUs (AMD EPYC).", "RPBE single point of a molecule in the DFT code, with a search for lower electronic states (4 atoms): 8 s on 8 vCPUs (AMD EPYC).", "HSE06-D3(BJ) single point of a molecule in the DFT code, with a search for lower electronic states (4 atoms): 23 s on 8 vCPUs (AMD EPYC).", "ωB97M-V single point of a molecule in the DFT code, with a search for lower electronic states (4 atoms): 36 s on 8 vCPUs (AMD EPYC).", "HSE06-D3(BJ) single point, with a search for lower electronic states (120 atoms): 16 s on one H200.", "rev-vdW-DF2 single points on 2 structures in the DFT code, with a search for lower electronic states (124 atoms): 704 s on 16 vCPUs (Intel Xeon).", "RPBE single points on 2 structures in the DFT code, with a search for lower electronic states (124 atoms): 638 s on 16 vCPUs (Intel Xeon).", "HSE06-D3(BJ) single points on 2 structures in the DFT code, with a search for lower electronic states (124 atoms): 520 s on 16 vCPUs (AMD EPYC).", "ωB97M-V single points on 2 structures in the DFT code, with a search for lower electronic states (124 atoms): 1,598 s on 16 vCPUs (AMD EPYC).", "r²SCAN+rVV10 force constants by finite differences in the DFT code, 7 runs (120 to 124 atoms): 371 to 4,708 s each on 16 vCPUs (AMD EPYC, Intel Xeon).", "r²SCAN+rVV10 force constants by finite differences in the DFT code (4 atoms): 76 s on 8 vCPUs (AMD EPYC).", "rev-vdW-DF2 single points on 3 structures in the DFT code, with a search for lower electronic states (124 atoms): 207 s on 16 vCPUs (Intel Xeon).", "RPBE single points on 3 structures in the DFT code, with a search for lower electronic states (124 atoms): 140 s on 16 vCPUs (AMD EPYC).", "HSE06-D3(BJ) single points on 3 structures in the DFT code, with a search for lower electronic states (124 atoms): 43 s on one H100.", "ωB97M-V single points on 3 structures in the DFT code, with a search for lower electronic states (124 atoms): 81 s on one H100."]}